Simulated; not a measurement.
{"reaction": "[Cd(H₂O)₇]²⁺ + C₂H₃O₂⁻ ⇌ [Cd(C₂H₃O₂)(H₂O)₅]⁺ + 2 H₂O", "what": "Binding of C₂H₃O₂⁻, to give Cd(II) with 1 × acetate, at a net charge of +1", "ligand": {"name": "acetate", "as_a_neutral_molecule": "C₂H₄O₂", "SMILES_without_its_movable_protons,_and_with_its_donors_numbered": "[O-:1]C(C)=[O:2]"}, "about": "An equilibrium in water at 25 °C and infinite dilution, of the sort that decides what wet etches, cleans and polishes dissolve and keep in solution. A complex here has one central atom, and is given in its lowest form found, with whatever number of bound waters that has. Ions and ligands are crossed to fill series, so many of these species would really precipitate, polymerise or react further, or form too slowly to be seen, and none of that is considered.", "series": ["Binding of C₂H₃O₂⁻, to give M(II) with 1 × acetate, at a net charge of +1", "Binding of L, with a charge of −1, to give Cd(II) with 1 × L, at a net charge of +1", "Binding of C₂H₃O₂⁻, to give Cd(II) with n × acetate, at a net charge of +2 − n"], "method": {"solvent": "There are two models of the water, both inside a continuum. The fuller one gives each solute 12 explicit outer waters, beyond any that are bound to its centre. The other has no outer waters. The continuum has no hydrogen bonds, and hydrates small or highly charged ions too weakly, so without outer waters a reaction that neutralises charge is often too favourable by many powers of ten.", "structures": "The learned potential OrbMol-v2, with a cheap continuum and corrections from DFT, searched the number of bound waters, the donors, the protons' places, the shape and the conformation. The lowest forms were then relaxed in B3LYP-D4 by PySCF, in C-PCM water with SMD's radii, with def2-SVP on H to F, def2-TZVP on heavier atoms (less the main groups' f functions), and diffuse functions on N, chalcogens and halogens. They were ranked by their free energy in ωB97M-V, the main method, less 8 kJ/mol for each bound water, which is our estimate of its gain from outer waters. The lowest was given outer waters, as were any close second and any likely form with one or two more bound waters, which may last only among outer ones. The lowest of those was then taken, by that method and the potential's vibrations, or by DFT's own where those were in doubt. It's used in every method. The model with no outer waters uses the form from which that cluster was begun, which needn't be its own lowest. Except under its clusters, a species is described below as it is with no outer waters.", "outer_waters": "The learned potential searched about 250 arrangements of the outer waters on that form, and B3LYP-D4 relaxed the whole of the likeliest cluster in which the solute keeps its protons and ligands. Its vibrations are from one-sided differences of DFT's forces, less the potential's estimate of their anharmonic error. A solute X has the chemical potential of X(H₂O)₁₂, less that of (H₂O)₁₂ at a twelfth of the liquid's concentration. One minimum so stands for the liquid's many arrangements. Bound waters may come off as it relaxes, which leaves more than 12 outer ones, and those further ones are subtracted at water's own chemical potential. The solute's conformation isn't searched again among the waters, so it may keep an inner hydrogen bond that they would really open. A free ligand, or an ion with only water's ligands, usually has the mean of two or three independent searches. Any CCSD(T) value with outer waters is ωB97M-V's, plus what CCSD(T) changes in the reaction without them, in which each proton is for this counted as H₃O⁺ less H₂O. There is none if a species has another form among the waters.", "free_energies": "All methods share the terms for nuclear motion: a rigid rotor with B3LYP-D4's unscaled harmonic vibrations, from differences of its forces, with Grimme's free-rotor entropy for modes under about 100 cm⁻¹. Small imaginary wavenumbers, which waters' nearly free turns often give, count as real. The terms include the spin's multiplicity and the symmetry number, which for a complex and its clusters is that of its donors on the nearest ideal polyhedron, halved if it's chiral and its ligand isn't. A linear complex has the whole molecule's, if that is larger. Other forms, conformers and orbital degeneracy aren't counted. Solutes are at 1 mol/L, and water is the pure liquid.", "energies": "Final energies are single points by PySCF, in the def2-TZVPD basis with density fitting, in SMD's continuum of water at 25 °C, with SMD18's radii for Br and I and at least 2 Å for each metal. Elements past Kr have def2's scalar-relativistic core potentials, and there is no other relativity, no spin–orbit coupling and no counterpoise correction. The second continuum is C-PCM, with 1.2 times the van der Waals radii (1.32 Å for H, and at least 2.4 Å for metals) and no surface tensions. The values in a vacuum are on the same structures. There most ions with two or more negative charges don't bind their last electrons, which only the basis holds in. CCSD(T) is a composite estimate of its basis limit in a vacuum, with ωB97M-V's solvation energy added: Hartree–Fock in quadruple zeta, MP2's correlation extrapolated from triple and quadruple zeta (both by PySCF), and Psi4's DLPNO-CCSD(T) less its local MP2 in triple zeta, with its normal cut-offs, but for a tight one on pairs and looser ones on triples. The bases are jun-cc-pV(n+d)Z for H, B to F and Al to Cl, cc-pwCVnZ for the d block, and aug-cc-pwCVnZ less its highest diffuse shell for the heavier p block, with core potentials from Cu on. The d block's outer cores and the heavier p block's d shells are correlated, and other cores are frozen. On 14 small reactions of ours, the local approximation was 0.014 eV (0.6% of their mean size) from canonical CCSD(T) on average, and at most 0.04 eV (3%), and bound every complex a little too weakly.", "water": "With outer waters, a water molecule's chemical potential is the step from (H₂O)₁₂ to (H₂O)₁₃, by the means of about 16 searches of each. Without them, it's that of one molecule in the continuum, at 55.34 mol/L.", "properties": "Charges, spins and Wiberg's bond orders are of ωB97M-V's orbitals in SMD, in intrinsic atomic orbitals that are built on the free atoms' Hartree–Fock orbitals. The frontier levels are that calculation's too, where the lowest empty one is often a diffuse state, and the dipole is about the centre of mass.", "tests": "Of 464 species that were searched again with twice the starts, 13 came out over 14 kJ/mol lower with outer waters, which is 2.5 powers of ten in a constant, and 13 as much higher. The largest fall was 25 kJ/mol. Of 925 searches of outer waters on ions that had several, 1 ended over 25 kJ/mol above their middle one, or the lower of two. Such a stray is left out, but wouldn't be noticed in a complex with a ligand, which nearly always has only one. In 189 reactions with no outer waters, ωB97M-V/def2-QZVPPD was 2.9 kJ/mol from the main method on average (4.2% of their free energies' mean size). In 189 reactions with no outer waters, ωB97M-V by Psi4 was 0.9 kJ/mol from the main method on average (1.3% of their free energies' mean size).", "runs": "The runs below include those on rival forms, whose warnings needn't apply to the forms that are used."}, "results": [{"model": "with 12 outer waters", "equation": "[Cd(H₂O)₇]²⁺ + C₂H₃O₂⁻ ⇌ [Cd(C₂H₃O₂)(H₂O)₅]⁺ + 2 H₂O", "known_error": "Against 553 binding constants that were measured, or follow from measured constants, ωB97M-V's values with 12 outer waters were 2.5 powers of ten off on average (50% of their mean size), with a mean error of +1.8. The other methods' average misses were: PBE0-D3(BJ) 3.3, r²SCAN-D4 2.9, CCSD(T) 2.5 (on 131). Between like-charged cases that differ only in the ion or the ligand, the 2741 changes were off by 67% of their measured mean size, and 92% of the 1754 of a power of ten or more had the right sign. Within one oxidation state, the 2708 changes were off by 67% of their measured mean size, and 92% of the 1736 of a power of ten or more had the right sign. The check of ωB97M-V, whose marks were 2 powers of ten, 50% and 85%, was missed. For the 270 with a ligand that we class, like this one, as binding by one donor, the mean error was +0.3, with a standard deviation of 1.9. For the 137 with this case's charges, the mean error was +1.3, with a standard deviation of 2.0. For the 25 with this ion, the mean error was +1.1, with a standard deviation of 2.6. For the 17 with this ligand, the mean error was +0.6, with a standard deviation of 1.3.", "scatter": "Independent searches of one solute's outer waters scatter by about 6 kJ/mol, which here is a standard deviation of about 1.4 in the value.", "log₁₀ K of binding": {"ωB97M-V": 2.2, "PBE0-D3(BJ)": 5.0, "r²SCAN-D4": 3.2}, "agreement": "The 3 methods agree in sign, and span 2.8, or 127% of ωB97M-V's value. They share the structures and the model of the water, whose errors aren't in that spread."}, {"model": "with no outer waters", "equation": "[Cd(H₂O)₇]²⁺ + C₂H₃O₂⁻ ⇌ [Cd(C₂H₃O₂)(H₂O)₆]⁺ + H₂O", "known_error": "Against 553 binding constants that were measured, or follow from measured constants, ωB97M-V's values with no outer waters were 9.3 powers of ten off on average (185% of their mean size), with a mean error of +9.3. The other methods' average misses were: PBE0-D3(BJ) 10.0, r²SCAN-D4 10.1, LC-ωPBE-D3(BJ) 10.4, CCSD(T) 9.1 (on 188). Between like-charged cases that differ only in the ion or the ligand, the 2741 changes were off by 121% of their measured mean size, and 93% of the 1754 of a power of ten or more had the right sign. Within one oxidation state, the 2708 changes were off by 120% of their measured mean size, and 93% of the 1736 of a power of ten or more had the right sign. The check of ωB97M-V, whose marks were 2 powers of ten, 50% and 85%, was missed. For the 270 with a ligand that we class, like this one, as binding by one donor, the mean error was +6.9, with a standard deviation of 5.1. For the 137 with this case's charges, the mean error was +7.7, with a standard deviation of 4.2. For the 25 with this ion, the mean error was +6.9, with a standard deviation of 4.5. For the 17 with this ligand, the mean error was +5.8, with a standard deviation of 2.4.", "log₁₀ K of binding": {"ωB97M-V": 4.7, "PBE0-D3(BJ)": 5.2, "r²SCAN-D4": 5.6, "LC-ωPBE-D3(BJ)": 4.4, "CCSD(T)": 4.8}, "agreement": "The 5 methods agree in sign, and span 1.2, or 26% of ωB97M-V's value. They share the structures and the model of the water, whose errors aren't in that spread.", "in_another_continuum": {"ωB97M-V in C-PCM": 10.6}}], "free_energy's_parts_kJ_per_mol": {"ωB97M-V energy in a vacuum": -858.8, "ωB97M-V SMD solvation": 801.8, "B3LYP-D4 nuclear motion, with spin and symmetry": 30.0, "total with no outer waters": -27.0, "ωB97M-V change to the model with outer waters": 14.3, "total with 12 outer waters": -12.7}, "second_search": {"about": "The species were searched again, with twice the starts and other random numbers, and their outer waters once more. The record's other values are the first search's.", "equation": "[Cd(H₂O)₆]²⁺ + C₂H₃O₂⁻ ⇌ [Cd(C₂H₃O₂)(H₂O)₅]⁺ + H₂O", "ωB97M-V's log₁₀ K of binding": {"with 12 outer waters": 2.7, "with no outer waters": 6.4}, "ωB97M-V_free_energy_above_the_first_search's_form_with_no_outer_waters_kJ_per_mol": {"[Cd(H₂O)₇]²⁺": -1.4, "C₂H₃O₂⁻": -1.0, "[Cd(C₂H₃O₂)(H₂O)₆]⁺": -12.0}}, "species": [{"species": "[Cd(H₂O)₇]²⁺", "spin": "singlet", "coordination_number": 7, "shape": "capped trigonal prismatic", "bonds_to_the_centre": [{"donor": "H₂O", "B3LYP-D4_lengths_Å": [2.363, 2.377, 2.39, 2.394, 2.402, 2.414, 2.434], "ωB97M-V_bond_orders": [0.1, 0.1, 0.09, 0.09, 0.09, 0.09, 0.08]}], "ωB97M-V_charges_e": {"Cd": 1.61, "H₂O, on average": 0.06}, "most_positive_proton": {"on": "O", "ωB97M-V_charge_e": 0.429, "B3LYP-D4_bond_length_Å": 0.971}, "ωB97M-V_levels_eV": {"highest filled": -11.826, "lowest empty": 0.205}, "ωB97M-V_dipole_D": 5.0, "ωB97M-V_SMD_solvation_energy_kJ_per_mol": -905.4, "CCSD_T1_diagnostic": 0.0099, "B3LYP-D4_zero_point_energy_kJ_per_mol": 440.9, "B3LYP-D4_symmetric_stretch_of_the_bonds_to_the_centre_cm⁻¹": 290, "symmetry_number": 2, "searched": {"relaxations by the learned potential": 264, "constitutions ranked by DFT": 12, "forms that DFT began to relax": 7}, "other_forms": [{"form": "[Cd(H₂O)₆]²⁺", "spin": "singlet", "shape": "octahedral", "donors": {"H₂O": 6}, "free_energy_above_it_with_no_outer_waters_kJ_per_mol": {"ωB97M-V": -4.4, "PBE0-D3(BJ)": -9.8, "r²SCAN-D4": -1.4, "LC-ωPBE-D3(BJ)": -11.4}}, {"form": "[Cd(H₂O)₅]²⁺", "spin": "singlet", "shape": "trigonal bipyramidal", "donors": {"H₂O": 5}, "free_energy_above_it_with_no_outer_waters_kJ_per_mol": {"ωB97M-V": 10.3, "PBE0-D3(BJ)": 2.7, "r²SCAN-D4": 17.3, "LC-ωPBE-D3(BJ)": -0.6}}], "forms_compared_with_outer_waters": {"about": "Each is from its own search, and as DFT left it. Their free energies are by ωB97M-V and the learned potential's vibrations, and are unsure by about 10 kJ/mol. ", "forms": [{"form": "[Cd(H₂O)₇]²⁺", "spin": "singlet", "shape": "capped trigonal prismatic", "donors": {"H₂O": 7}, "free_energy_kJ_per_mol": 0}, {"form": "[Cd(H₂O)₆]²⁺", "spin": "singlet", "shape": "octahedral", "donors": {"H₂O": 6}, "free_energy_kJ_per_mol": 0}]}, "its_clusters_with_outer_waters": [{"hydrogen_bonds_given_to_the_outer_waters": 13, "hydrogen_bonds_taken_from_them": 3, "ωB97M-V_charge_on_them_e": 0.59, "B3LYP-D4_bonds_to_the_centre_Å": {"H₂O": [2.393, 2.398, 2.408, 2.408, 2.417, 2.456, 2.457]}, "ωB97M-V_chemical_potential_less_that_with_no_outer_waters_kJ_per_mol": -9.7}, {"hydrogen_bonds_given_to_the_outer_waters": 14, "hydrogen_bonds_taken_from_them": 4, "ωB97M-V_charge_on_them_e": 0.58, "B3LYP-D4_bonds_to_the_centre_Å": {"H₂O": [2.386, 2.4, 2.403, 2.42, 2.434, 2.437, 2.493]}, "ωB97M-V_chemical_potential_less_that_with_no_outer_waters_kJ_per_mol": -15.1}]}, {"species": "C₂H₃O₂⁻", "spin": "singlet", "ωB97M-V_most_negative_donor's_charge_e": -0.8, "ωB97M-V_levels_eV": {"highest filled": -9.431, "lowest empty": 1.207}, "ωB97M-V_dipole_D": 5.56, "ωB97M-V_SMD_solvation_energy_kJ_per_mol": -301.2, "CCSD_T1_diagnostic": 0.0168, "B3LYP-D4_zero_point_energy_kJ_per_mol": 126.5, "symmetry_number": 1, "searched": {"relaxations by the learned potential": 132, "constitutions ranked by DFT": 1, "forms that DFT began to relax": 1}, "its_clusters_with_outer_waters": [{"hydrogen_bonds_given_to_the_outer_waters": 0, "hydrogen_bonds_taken_from_them": 5, "ωB97M-V_charge_on_them_e": -0.38, "ωB97M-V_chemical_potential_less_that_with_no_outer_waters_kJ_per_mol": -10.3}, {"hydrogen_bonds_given_to_the_outer_waters": 0, "hydrogen_bonds_taken_from_them": 6, "ωB97M-V_charge_on_them_e": -0.39, "ωB97M-V_chemical_potential_less_that_with_no_outer_waters_kJ_per_mol": -15.6}, {"hydrogen_bonds_given_to_the_outer_waters": 0, "hydrogen_bonds_taken_from_them": 5, "ωB97M-V_charge_on_them_e": -0.39, "ωB97M-V_chemical_potential_less_that_with_no_outer_waters_kJ_per_mol": -14.6}]}, {"species": "[Cd(C₂H₃O₂)(H₂O)₆]⁺", "spin": "singlet", "coordination_number": 7, "shape": "pentagonal bipyramidal", "opposite_each_other": ["H₂O and carboxyl O of C₂H₃O₂"], "bonds_to_the_centre": [{"donor": "carboxyl O of C₂H₃O₂", "B3LYP-D4_lengths_Å": [2.249], "ωB97M-V_bond_orders": [0.15]}, {"donor": "H₂O", "B3LYP-D4_lengths_Å": [2.331, 2.409, 2.419, 2.426, 2.539, 2.54], "ωB97M-V_bond_orders": [0.11, 0.08, 0.08, 0.08, 0.07, 0.07]}], "ωB97M-V_charges_e": {"Cd": 1.58, "C₂H₃O₂": -0.77, "H₂O, on average": 0.03}, "most_positive_proton": {"on": "O", "ωB97M-V_charge_e": 0.432, "B3LYP-D4_bond_length_Å": 0.972}, "ωB97M-V_levels_eV": {"highest filled": -10.295, "lowest empty": 0.337}, "ωB97M-V_dipole_D": 15.74, "ωB97M-V_SMD_solvation_energy_kJ_per_mol": -374.0, "CCSD_T1_diagnostic": 0.0124, "B3LYP-D4_zero_point_energy_kJ_per_mol": 512.4, "symmetry_number": 5, "searched": {"relaxations by the learned potential": 528, "constitutions ranked by DFT": 45, "forms that DFT began to relax": 14}, "other_forms": [{"form": "[Cd(C₂H₃O₂)(H₂O)₅]⁺", "spin": "singlet", "shape": "octahedral", "donors": {"carboxyl O of C₂H₃O₂": 1, "H₂O": 5}, "free_energy_above_it_with_no_outer_waters_kJ_per_mol": {"ωB97M-V": -12.8, "PBE0-D3(BJ)": -16.1, "r²SCAN-D4": -10.5, "LC-ωPBE-D3(BJ)": -18.8}}, {"form": "[Cd(C₂H₃O₂)(H₂O)₄]⁺", "spin": "singlet", "shape": "octahedral", "donors": {"carboxyl O of C₂H₃O₂": 2, "H₂O": 4}, "free_energy_above_it_with_no_outer_waters_kJ_per_mol": {"ωB97M-V": -18.1, "PBE0-D3(BJ)": -20.7, "r²SCAN-D4": -12.2, "LC-ωPBE-D3(BJ)": -27.4}}], "B3LYP-D4_harmonic_wavenumbers_cm⁻¹": "14i 23 32 35 55 58 75 83 85 87 98 102 106 120 129 146 153 156 177 181 190 209 234 240 256 284 343 361 367 394 398 418 420 454 477 498 509 512 525 616 666 687 884 956 1021 1045 1343 1395 1423 1460 1532 1561 1562 1575 1577 1594 1609 3042 3126 3162 3448 3485 3729 3733 3747 3760 3811 3813 3821 3822 3823 3838", "B3LYP-D4_atoms_Å": "Cd 0.000 0.000 0.000; O 0.527 -2.083 0.665; C 0.014 -2.676 1.671; C 0.510 -4.070 1.990; O -0.860 -2.156 2.421; H -0.330 -4.710 2.296; H 1.042 -4.516 1.140; H 1.202 -4.000 2.845; O 2.047 1.004 0.830; O -0.680 2.183 -0.452; O -1.314 -0.609 -1.938; O 1.587 -0.249 -1.795; O -2.369 -0.628 0.666; O -0.175 0.525 2.478; H 2.350 0.344 -1.708; H -0.562 2.765 0.317; H 1.749 1.225 1.729; H -1.393 0.092 -2.604; H -2.065 -1.219 1.393; H -0.480 -0.386 2.695; H 2.261 1.853 0.413; H -0.934 1.099 2.666; H 1.215 -0.055 -2.670; H -2.194 -0.676 -1.528; H -1.626 2.234 -0.665; H -2.815 0.111 1.108", "forms_compared_with_outer_waters": {"about": "Each is from its own search, and as DFT left it. Their free energies are by ωB97M-V and the learned potential's vibrations, and are unsure by about 10 kJ/mol. ", "forms": [{"form": "[Cd(C₂H₃O₂)(H₂O)₅]⁺", "spin": "singlet", "shape": "octahedral", "donors": {"carboxyl O of C₂H₃O₂": 1, "H₂O": 5}, "free_energy_kJ_per_mol": 0}, {"form": "[Cd(C₂H₃O₂)(H₂O)₄]⁺", "spin": "singlet", "shape": "octahedral", "donors": {"carboxyl O of C₂H₃O₂": 2, "H₂O": 4}, "free_energy_kJ_per_mol": 8}, {"form": "[Cd(C₂H₃O₂)(H₂O)₆]⁺", "spin": "singlet", "shape": "capped octahedral", "donors": {"carboxyl O of C₂H₃O₂": 1, "H₂O": 6}, "free_energy_kJ_per_mol": 25}]}, "its_clusters_with_outer_waters": [{"its_form_in_this_cluster": {"form": "[Cd(C₂H₃O₂)(H₂O)₅]⁺", "spin": "singlet", "shape": "octahedral", "donors": {"carboxyl O of C₂H₃O₂": 1, "H₂O": 5}}, "hydrogen_bonds_given_to_the_outer_waters": 9, "hydrogen_bonds_taken_from_them": 5, "ωB97M-V_charge_on_them_e": 0.3, "B3LYP-D4_bonds_to_the_centre_Å": {"carboxyl O of C₂H₃O₂": [2.317], "H₂O": [2.348, 2.348, 2.35, 2.351, 2.382]}, "ωB97M-V_chemical_potential_less_that_with_no_outer_waters_kJ_per_mol": -20.7}], "the_first_cluster's_B3LYP-D4_atoms_Å": "Cd 0.000 0.000 0.000; O 0.460 -2.168 0.674; C -0.008 -2.879 1.625; C 0.475 -4.309 1.711; O -0.832 -2.446 2.476; H 0.243 -4.833 0.771; H 1.570 -4.317 1.822; H 0.013 -4.840 2.553; O 1.783 1.082 1.079; O -1.025 2.045 -0.535; O -1.245 -0.812 -1.822; O 1.740 -0.225 -1.611; O -3.645 -2.313 1.914; O -1.193 0.124 2.019; H 1.995 -1.180 -1.592; H -0.830 2.737 0.147; H 1.439 1.443 1.925; H -0.856 -0.410 -2.634; H -2.697 -2.431 2.125; H -1.103 -0.829 2.305; H 1.983 1.881 0.529; H -2.170 0.298 1.952; H 1.342 -0.077 -2.497; H -2.222 -0.661 -1.877; H -2.011 1.953 -0.579; H -3.774 -1.338 1.902; O -3.849 0.472 1.844; H -4.221 1.028 2.567; H -3.935 0.987 1.008; O -0.200 3.893 1.283; H -0.066 3.362 2.105; H -0.727 4.666 1.536; O 0.267 2.032 3.203; H -0.354 1.302 2.945; H 0.328 2.028 4.170; O 2.215 -2.901 -1.215; H 1.556 -2.782 -0.482; H 1.765 -3.453 -1.872; O 0.179 0.433 -3.797; H 0.241 1.399 -3.593; H 0.270 0.335 -4.756; O -3.975 -3.051 -0.711; H -3.086 -3.341 -1.021; H -3.852 -2.824 0.245; O -4.815 1.956 3.960; H -5.780 1.920 4.055; H -4.614 2.903 3.892; O 0.394 2.890 -2.677; H -0.241 2.643 -1.956; H 0.032 3.693 -3.083; O 2.041 3.424 -0.363; H 1.312 3.785 0.185; H 1.623 3.277 -1.237; O -3.965 -0.668 -1.925; H -4.349 -0.753 -2.810; H -4.075 -1.558 -1.480; O -1.411 -3.567 -1.739; H -0.796 -3.904 -1.070; H -1.224 -2.600 -1.784; O -3.717 1.672 -0.614; H -3.907 0.864 -1.155; H -4.306 2.367 -0.942"}], "run_times": ["a search by a learned potential (OrbMol-v2, with a cheap continuum), with single points by B3LYP-D4 in C-PCM water in PySCF, 4 runs (3 to 25 atoms): 18 to 566 s each on 8 vCPUs (AMD EPYC, Intel Xeon).", "relaxation of the likeliest forms by B3LYP-D4 in C-PCM water, in PySCF, 10 runs (16 to 26 atoms): 116 to 1,610 s each on 8 vCPUs (AMD EPYC, Intel Xeon).", "a search by a learned potential (OrbMol-v2, with a cheap continuum), with single points and forces by B3LYP-D4 in C-PCM water in PySCF, 3 runs (25 to 26 atoms): 228 to 666 s each on 8 vCPUs (AMD EPYC, Intel Xeon).", "relaxation of the likeliest forms by B3LYP-D4 in C-PCM water, in PySCF, 3 runs (3 to 7 atoms): 17 to 29 s each on 4 vCPUs (AMD EPYC, Intel Xeon).", "vibrations by B3LYP-D4 in C-PCM water, in PySCF, 3 runs (3 to 7 atoms): 5 to 38 s each on 4 vCPUs (AMD EPYC, Intel Xeon).", "def2-TZVPD single points in PySCF, in four functionals in SMD water, and in ωB97M-V also in C-PCM and a vacuum, 26 runs (3 to 26 atoms): 11 to 962 s each on 4 vCPUs (AMD EPYC, Intel Xeon).", "vibrations by B3LYP-D4 in C-PCM water, in PySCF, 14 runs (16 to 26 atoms): 158 to 1,008 s each on 16 vCPUs (AMD EPYC, Intel Xeon).", "a search of outer waters by a learned potential (OrbMol-v2, with a cheap continuum), 16 runs (43 to 62 atoms): 577 to 1,443 s each on 32 vCPUs (AMD EPYC, Intel Xeon).", "relaxation with outer waters by B3LYP-D4 in C-PCM water, in PySCF, 16 runs (43 to 62 atoms): 378 to 1,657 s each on 16 vCPUs (AMD EPYC, Intel Xeon).", "def2-TZVPD single points in PySCF, in three functionals in SMD water, 9 runs (56 to 62 atoms): 701 to 1,111 s each on 32 vCPUs (AMD EPYC, Intel Xeon).", "def2-TZVPD single points in PySCF, in three functionals in SMD water, 3 runs (55 atoms): 931 to 1,082 s each on 16 vCPUs (AMD EPYC).", "vibrations with outer waters by B3LYP-D4 in C-PCM water, in PySCF, 16 runs (43 to 62 atoms): 1,038 to 3,855 s each on 32 vCPUs (AMD EPYC, Intel Xeon).", "def2-TZVPD single points in PySCF, in three functionals in SMD water, 4 runs (43 atoms): 897 to 1,159 s each on 8 vCPUs (AMD EPYC).", "a search for forms with more bound waters by a learned potential (OrbMol-v2, with a cheap continuum), with single points by B3LYP-D4 in C-PCM water in PySCF (26 atoms): 116 s on 8 vCPUs (AMD EPYC).", "a search by a learned potential (OrbMol-v2, with a cheap continuum), with single points by B3LYP-D4 in C-PCM water in PySCF, 3 runs (7 to 26 atoms): 31 to 487 s each on 16 vCPUs (AMD EPYC, Intel Xeon).", "a search by a learned potential (OrbMol-v2, with a cheap continuum), with single points and forces by B3LYP-D4 in C-PCM water in PySCF, 3 runs (25 to 26 atoms): 214 to 487 s each on 16 vCPUs (Intel Xeon)."]}